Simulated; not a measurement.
{"formula": "PdAu2Ga4", "space_group": "C2/m", "property": "Mössbauer parameters", "of": {"nucleus": "197Au"}, "method": {"name": "r²SCAN", "program": "dft", "known_error": "Those of linear gold(I) were 11 to 38% too small, and those of square-planar gold(III) up to 1.9 mm/s off, most of all where the measured one is near zero."}, "notes": ["Spin–orbit coupling is left out, which can move the gradients at and beside Au. In our tests it moved some heavy elements' by next to nothing, and Bi's in Bi₂Se₃ by over half.", "Where the asymmetry is near 1, the signs and Vzz's axis say little.", "The line was fitted to shifts from −1.47 to +2.45 mm/s, so one outside that range may be further off."], "values": {"sites": {"Au": {"isomer_shift_mm_per_s": null, "quadrupole_splitting_mm_per_s": -2.38, "Vzz_1e21_V_per_m2": -19.6, "asymmetry": 0.97, "Vzz_axis": "at 50° to its shortest bond (to Ga)"}}}, "structure": {"cell": {"a": 12.897, "b": 3.41, "c": 6.306, "beta": 116.71}, "sites": [["Pd", "2a", 0, 0, 0], ["Au", "4i", 0.2481, 0, 0.2938], ["Ga", "4i", 0.0865, 0, 0.4551], ["Ga", "4i", 0.3701, 0, 0.0659]], "relaxed_in": "r²SCAN", "starting_structure": "a calculated one from the Alexandria database"}, "ground_state": {"method": "r²SCAN", "program": "dft", "energy_above_hull_meV_per_atom": 64, "magnetic_order": "none"}, "notes_on_the_results": {"notes": ["The parameters are for atoms at rest. Velocities are for the γ ray of 77.3 keV. The splitting has the sign of eQVzz, for the ground level's tabulated quadrupole moment Q of +547 mb (Stone, IAEA, INDC(NDS)-0833, 2021).", "At Au the isomer shift comes out as +3.42 mm/s.", "By Löwdin's projections in the DFT code, Au's d orbitals hold 9.56 electrons, and dxy + dx²−y² − (dxz + dyz)/2 − dz² is +0.04, with z along the axis of Vzz. These counts move charge from anions to cations, so they compare only between sites with like neighbours, and to about 0.03 electron. A positive imbalance makes Vzz more positive, but uneven p orbitals, which aren't counted, often outweigh it.", "The isomer shift is against a source in Pt, from the density at the nucleus by a straight line that is fitted to the measured shifts of 12 sites. It misses those by nearly a fifth of their range, so the shift isn't given as a value."]}, "run_times": {"this_property": ["r²SCAN single point with electric field gradients (7 atoms, 3,600 k-points): 33 s on 16 vCPUs (Intel Xeon).", "r²SCAN single point with electric field gradients on a coarser k-mesh as a check (7 atoms, 1,600 k-points): 75 s on 4 vCPUs (Intel Xeon).", "r²SCAN single point (7 atoms, 768 k-points): 14 s on 16 vCPUs (AMD EPYC).", "Together these used 18 vCPU-minutes."]}}